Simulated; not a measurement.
{"formula": "Ti2Cu3", "space_group": "Cmcm", "property": "magnetic ground state among collinear orders", "method": {"name": "r²SCAN", "program": "dft", "known_error": "On metals with no moment on V to Ni or in an f shell in our tests, it told rightly whether a magnet has a net moment or is an antiferromagnet in 4 of 7, gave moments to 7 of 18 that have no magnetic order, and made weak magnets' moments several times too large. Its competing phases and elements may have used any of our builds. Put on one zero, their energies agreed within 0.13 meV per atom in nine of ten, but about one magnetic run in fifty ended in another state."}, "notes": ["The moments are spins alone, and a site's is that within a sphere whose radius is about 0.4 of its atom's shortest bond.", "A label such as Cu1 counts that element's sites, in the structure's order.", "r²SCAN can give a metal moments that are too large, or that the real one lacks, and can choose the wrong order."], "caution": "Some of these results are doubtful; see the notes after them.", "structure": {"cell": {"a": 13.499, "b": 4.602, "c": 4.369}, "sites": [["Ti", "8g", 0.1027, 0.2011, 0.25], ["Cu", "4c", 0, 0.6775, 0.25], ["Cu", "8g", 0.2053, 0.6808, 0.25]], "relaxed_in": "r²SCAN", "starting_structure": "a calculated one from the Alexandria database"}, "values": {"magnetic_order": "antiferromagnetic", "kind_of_order_is_decided_in_this_method": true, "net_moment_μB_per_formula_unit": 0.0, "site_moments_μB": {"Ti": [0.65, -0.65], "Cu1": [0.09, -0.09]}, "list_of_orders": [{"order": "the ground state's order (spins opposed in none of the Ti–Ti pairs at 2.84 Å, none at 2.86 Å, none at 3.46 Å, none at 4.55 Å and all at 4.58 Å)", "energy_meV_per_magnetic_atom": -2.0}, {"order": "spins opposed in none of the Ti–Ti pairs at 2.84 Å, none at 2.86 Å, all at 3.46 Å, all at 4.55 Å and half at 4.58 Å", "energy_meV_per_magnetic_atom": -1.4}, {"order": "parallel spins", "energy_meV_per_magnetic_atom": 0}, {"order": "parallel spins (0.3 to 0.6 μB on Ti)", "energy_meV_per_magnetic_atom": 19.6}, {"order": "spins opposed in all of the Ti–Ti pairs at 2.84 Å, none at 2.86 Å, all at 3.46 Å, all at 4.55 Å and half at 4.58 Å (0.2 to 0.7 μB on Ti)", "energy_meV_per_magnetic_atom": 20}]}, "ground_state": {"method": "r²SCAN", "program": "dft", "energy_above_hull_meV_per_atom": 23}, "notes_on_the_results": {"notes": ["By their coarse meshes of k-points, the list's energies can be several meV off.", "Another structure of this formula, a measured one (COD 1525232) in space group P4/nmm, lies 22 meV per atom below the crystal.", "Spins are parallel out to 4.47 Å, and opposed in all of the Ti–Ti pairs at 4.56 Å and in half at 4.60 Å. The spins form (100) layers 2.8 to 4.0 Å apart, two up and two down.", "This is the lowest state found from 18 collinear starts. The list's distances and energies, per Ti, are from rougher runs with fewer k-points, on the structure relaxed from parallel spins. With the two compared states relaxed and with the full k-points, this state lies 4.7 meV per Ti below parallel spins. The list leaves out further states, from +23 up."]}}